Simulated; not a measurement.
{"series": "Ions by the loss of OiPr from MH(OiPr)2, in the gas", "what_changes": "the central atom, M", "about": "These values are gathered from the members' own records, and the series may have further members that aren't given here. A pair of members is compared in the methods that have both. The methods disagree on it if two put it in opposite orders, each by more than any stated margin, and it's otherwise too close to tell if one is within that margin. Signs are counted likewise. A percentage is null where the mean size is within the margin. Agreement between methods doesn't show that they're right.", "quantities": [{"quantity": "the threshold at 0 K of dissociative attachment, with the electron on what is lost, in eV", "methods_and_checks": ["A threshold is the least energy that an electron has to bring for the parts at rest, with no barrier or resonance calculated, and a negative one means that the step gives out energy. Single points in PySCF, in a triple-zeta basis with diffuse functions (quadruple zeta for CCSD(T)), on ωB97X-D3(BJ) structures, with a shared spin–orbit shift and, unless the value is vertical, zero-point energy. A member may never have been made. Each ion has the lowest form that any start reached. Other isomers weren't searched for, and may lie lower. Thresholds of attachment aren't checked against measurements."], "members": [{"member": "e⁻ + ScH(OiPr)2 → ScH(OiPr) + OiPr⁻", "ωB97M-V": 3.36, "PBE0-D3(BJ)": 3.3, "r²SCAN-D4": 3.26, "B2GP-PLYP-D3(BJ)": 3.47}, {"member": "e⁻ + YH(OiPr)2 → YH(OiPr) + OiPr⁻", "ωB97M-V": 3.31, "PBE0-D3(BJ)": 3.14, "r²SCAN-D4": 3.09, "B2GP-PLYP-D3(BJ)": 3.27}, {"member": "e⁻ + LaH(OiPr)2 → LaH(OiPr) + OiPr⁻", "ωB97M-V": 3.19, "PBE0-D3(BJ)": 3.02, "r²SCAN-D4": 2.94, "B2GP-PLYP-D3(BJ)": 3.11}, {"member": "e⁻ + AsH(OiPr)2 → AsH(OiPr) + OiPr⁻", "ωB97M-V": 1.41, "PBE0-D3(BJ)": 1.37, "r²SCAN-D4": 1.27, "B2GP-PLYP-D3(BJ)": 1.43, "CCSD(T)": 1.45}], "agreement": {"margin": 0.05, "all methods": {"on_each_member's_sign": {"agree": 4, "disagree": 0}, "on_each_pair's_order": {"agree": 5, "disagree": 0, "too_close_to_tell": 1}}, "PBE0-D3(BJ) against ωB97M-V": {"on_each_member's_sign": {"agree": 4, "disagree": 0}, "on_each_pair's_order": {"agree": 5, "disagree": 0, "too_close_to_tell": 1}, "mean_difference": -0.11, "mean_absolute_difference_as_percent_of_the_mean_size": 3.9, "mean_absolute_difference_in_changes_between_members_as_percent_of_their_mean_size": 8.4}, "r²SCAN-D4 against ωB97M-V": {"on_each_member's_sign": {"agree": 4, "disagree": 0}, "on_each_pair's_order": {"agree": 5, "disagree": 0, "too_close_to_tell": 1}, "mean_difference": -0.178, "mean_absolute_difference_as_percent_of_the_mean_size": 6.3, "mean_absolute_difference_in_changes_between_members_as_percent_of_their_mean_size": 8.9}, "B2GP-PLYP-D3(BJ) against ωB97M-V": {"on_each_member's_sign": {"agree": 4, "disagree": 0}, "on_each_pair's_order": {"agree": 5, "disagree": 0, "too_close_to_tell": 1}, "mean_difference": 0.0025, "mean_absolute_difference_as_percent_of_the_mean_size": 2.2, "mean_absolute_difference_in_changes_between_members_as_percent_of_their_mean_size": 10.6}}}, {"quantity": "the threshold at 0 K of dissociative ionisation, in eV", "methods_and_checks": ["A threshold is the least energy that an electron has to bring for the parts at rest, with no barrier or resonance calculated, and a negative one means that the step gives out energy. Single points in PySCF, in a triple-zeta basis with diffuse functions (quadruple zeta for CCSD(T)), on ωB97X-D3(BJ) structures, with a shared spin–orbit shift and, unless the value is vertical, zero-point energy. A member may never have been made. Each ion has the lowest form that any start reached. Other isomers weren't searched for, and may lie lower. The check that follows covers only the members that are marked as within it. On 16 measured thresholds of dissociative ionisation (of halomethanes, three hydrides and three carbonyls), ωB97M-V is off by a mean of 0.25 eV (2.1%), which passes the limit of 3% that was set beforehand, as do its trends."], "members": [{"member": "e⁻ + ScH(OiPr)2 → ScH(OiPr)⁺ + OiPr + 2 e⁻", "ωB97M-V": 11.03, "PBE0-D3(BJ)": 10.88, "r²SCAN-D4": 10.82, "B2GP-PLYP-D3(BJ)": 11.19}, {"member": "e⁻ + YH(OiPr)2 → YH(OiPr)⁺ + OiPr + 2 e⁻", "ωB97M-V": 10.63, "PBE0-D3(BJ)": 10.41, "r²SCAN-D4": 10.38, "B2GP-PLYP-D3(BJ)": 10.68}, {"member": "e⁻ + LaH(OiPr)2 → LaH(OiPr)⁺ + OiPr + 2 e⁻", "ωB97M-V": 9.91, "PBE0-D3(BJ)": 9.74, "r²SCAN-D4": 9.7, "B2GP-PLYP-D3(BJ)": 9.96}, {"member": "e⁻ + AsH(OiPr)2 → AsH(OiPr)⁺ + OiPr + 2 e⁻", "ωB97M-V": 10.8, "PBE0-D3(BJ)": 10.72, "r²SCAN-D4": 10.67, "B2GP-PLYP-D3(BJ)": 10.82, "CCSD(T)": 10.94}], "agreement": {"margin": 0.05, "all methods": {"on_each_member's_sign": {"agree": 4, "disagree": 0}, "on_each_pair's_order": {"agree": 6, "disagree": 0}}, "PBE0-D3(BJ) against ωB97M-V": {"on_each_member's_sign": {"agree": 4, "disagree": 0}, "on_each_pair's_order": {"agree": 6, "disagree": 0}, "mean_difference": -0.155, "mean_absolute_difference_as_percent_of_the_mean_size": 1.5, "mean_absolute_difference_in_changes_between_members_as_percent_of_their_mean_size": 12.5}, "r²SCAN-D4 against ωB97M-V": {"on_each_member's_sign": {"agree": 4, "disagree": 0}, "on_each_pair's_order": {"agree": 6, "disagree": 0}, "mean_difference": -0.2, "mean_absolute_difference_as_percent_of_the_mean_size": 1.9, "mean_absolute_difference_in_changes_between_members_as_percent_of_their_mean_size": 10.2}, "B2GP-PLYP-D3(BJ) against ωB97M-V": {"on_each_member's_sign": {"agree": 4, "disagree": 0}, "on_each_pair's_order": {"agree": 6, "disagree": 0}, "mean_difference": 0.07, "mean_absolute_difference_as_percent_of_the_mean_size": 0.7, "mean_absolute_difference_in_changes_between_members_as_percent_of_their_mean_size": 11.9}}}, {"quantity": "the threshold at 0 K of dissociative attachment, with the electron on what remains, in eV", "methods_and_checks": ["A threshold is the least energy that an electron has to bring for the parts at rest, with no barrier or resonance calculated, and a negative one means that the step gives out energy. Single points in PySCF, in a triple-zeta basis with diffuse functions (quadruple zeta for CCSD(T)), on ωB97X-D3(BJ) structures, with a shared spin–orbit shift and, unless the value is vertical, zero-point energy. A member may never have been made. Each ion has the lowest form that any start reached. Other isomers weren't searched for, and may lie lower. Thresholds of attachment aren't checked against measurements."], "members": [{"member": "e⁻ + ScH(OiPr)2 → ScH(OiPr)⁻ + OiPr", "ωB97M-V": 4.45, "PBE0-D3(BJ)": 4.28, "r²SCAN-D4": 4.25, "B2GP-PLYP-D3(BJ)": 4.61}, {"member": "e⁻ + YH(OiPr)2 → YH(OiPr)⁻ + OiPr", "ωB97M-V": 4.25, "PBE0-D3(BJ)": 4.06, "r²SCAN-D4": 4.12, "B2GP-PLYP-D3(BJ)": 4.29}, {"member": "e⁻ + LaH(OiPr)2 → LaH(OiPr)⁻ + OiPr", "ωB97M-V": 4.26, "PBE0-D3(BJ)": 4.07, "r²SCAN-D4": 4.13, "B2GP-PLYP-D3(BJ)": 4.25}, {"member": "e⁻ + AsH(OiPr)2 → AsH(OiPr)⁻ + OiPr", "ωB97M-V": 2.1, "PBE0-D3(BJ)": 2.02, "r²SCAN-D4": 1.98, "B2GP-PLYP-D3(BJ)": 2.24, "CCSD(T)": 2.21}], "agreement": {"margin": 0.05, "all methods": {"on_each_member's_sign": {"agree": 4, "disagree": 0}, "on_each_pair's_order": {"agree": 5, "disagree": 0, "too_close_to_tell": 1}}, "PBE0-D3(BJ) against ωB97M-V": {"on_each_member's_sign": {"agree": 4, "disagree": 0}, "on_each_pair's_order": {"agree": 5, "disagree": 0, "too_close_to_tell": 1}, "mean_difference": -0.157, "mean_absolute_difference_as_percent_of_the_mean_size": 4.2, "mean_absolute_difference_in_changes_between_members_as_percent_of_their_mean_size": 5.0}, "r²SCAN-D4 against ωB97M-V": {"on_each_member's_sign": {"agree": 4, "disagree": 0}, "on_each_pair's_order": {"agree": 5, "disagree": 0, "too_close_to_tell": 1}, "mean_difference": -0.145, "mean_absolute_difference_as_percent_of_the_mean_size": 3.9, "mean_absolute_difference_in_changes_between_members_as_percent_of_their_mean_size": 3.4}, "B2GP-PLYP-D3(BJ) against ωB97M-V": {"on_each_member's_sign": {"agree": 4, "disagree": 0}, "on_each_pair's_order": {"agree": 5, "disagree": 0, "too_close_to_tell": 1}, "mean_difference": 0.0825, "mean_absolute_difference_as_percent_of_the_mean_size": 2.3, "mean_absolute_difference_in_changes_between_members_as_percent_of_their_mean_size": 8.6}}}]}